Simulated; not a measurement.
{"formula": "Mn5As", "space_group": "C2/m", "property": "magnetic ground state among collinear orders", "method": {"name": "r²SCAN", "program": "dft", "known_error": "On metals of V to Ni other than oxides and halides in our tests, it told rightly whether a magnet has a net moment or is an antiferromagnet in 82 of 96, made strong magnets' net moments 14% too large on average, and gave moments to 13 of 22 that have no magnetic order. Its competing phases and elements may have used any of our builds. Put on one zero, their energies agreed within 0.13 meV per atom in nine of ten, but about one magnetic run in fifty ended in another state."}, "notes": ["The moments are spins alone, and a site's is that within a sphere whose radius is about 0.4 of its atom's shortest bond.", "A label such as Mn1 counts that element's sites, in the structure's order.", "Plain r²SCAN's moments in the antiferromagnetic metals that we tested were about right where the measured ones are large, but 1 to 2 μB too high where those are about 2 μB or less. Plain r²SCAN also gives moments, small or large, to many metals that have no magnetic order.", "r²SCAN's large moments on Mn made several metals' volumes over 5% too large in our tests."], "caution": "Some of these results are doubtful; see the notes after them.", "structure": {"cell": {"a": 8.767, "b": 3.745, "c": 5.603, "beta": 111.44}, "sites": [["Mn", "2a", 0, 0, 0], ["Mn", "4i", 0.3384, 0, 0.1571], ["Mn", "4i", 0.3285, 0, 0.6606], ["As", "2c", 0, 0, 0.5]], "relaxed_in": "r²SCAN", "starting_structure": "a calculated one from the Alexandria database"}, "values": {"magnetic_order": "antiferromagnetic", "kind_of_order_is_decided_in_this_method": true, "net_moment_μB_per_formula_unit": 0.0, "site_moments_μB": {"Mn1": [3.46, -3.46], "Mn2": [3.66, -3.66], "Mn3": [3.53, -3.53]}, "list_of_orders": [{"order": "the ground state's order (spins opposed in all of the Mn3–Mn3 pairs at 2.70 Å, all of the Mn2–Mn3 pairs at 2.72 Å, none of the Mn1–Mn3 pairs at 2.74 Å and none of the Mn2–Mn3 pairs at 2.75 Å)", "energy_meV_per_magnetic_atom": -138}, {"order": "spins opposed in none of the Mn3–Mn3 pairs at 2.70 Å, all of the Mn2–Mn3 pairs at 2.72 Å, all of the Mn1–Mn3 pairs at 2.74 Å and none of the Mn2–Mn3 pairs at 2.75 Å", "energy_meV_per_magnetic_atom": -126}, {"order": "spins opposed in none of the Mn3–Mn3 pairs at 2.70 Å, all of the Mn2–Mn3 pairs at 2.72 Å, none of the Mn1–Mn3 pairs at 2.74 Å and none of the Mn2–Mn3 pairs at 2.75 Å", "energy_meV_per_magnetic_atom": -117}, {"order": "parallel spins", "energy_meV_per_magnetic_atom": 0}]}, "ground_state": {"method": "r²SCAN", "program": "dft", "energy_above_hull_meV_per_atom": 81}, "notes_on_the_results": {"notes": ["By their coarse meshes of k-points, the list's energies can be several meV off.", "Spins are opposed in all of the Mn3–Mn3 pairs at 2.61 Å and in all of the Mn2–Mn2 pairs at 2.65 Å.", "This is the lowest state found from 35 collinear starts. The list's distances and energies, per Mn, are from rougher runs with fewer k-points, on the structure relaxed from parallel spins. With the two compared states relaxed and with the full k-points, this state lies 170 meV per Mn below parallel spins. The list leaves out further states, from −108 up."]}}